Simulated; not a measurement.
{"formula": "ScHfPd6", "space_group": "P4/mmm", "property": "relaxed structure and formation energy", "method": {"name": "r²SCAN", "program": "dft", "known_error": "On alloys and other crystals with few anions or none in our tests, it missed measured formation enthalpies by 0.05 eV per atom and volumes by 1.5% on average. Its competing phases and elements may have used any of our builds. Put on one zero, their energies agreed within 0.13 meV per atom in nine of ten, but about one magnetic run in fifty ended in another state."}, "notes": ["A learned potential took the relaxation's first steps, and DFT finished it. No distortion of lower symmetry was looked for, except any that an order of spins or orbitals brings, so the crystal may be unstable against one.", "The values with spin–orbit coupling rest on a further run, with no atom moved. All the others leave it out.", "The hull is built from a list of measured and predicted phases of these elements, in the same method. Most of those were relaxed by a learned potential and then loosely by DFT, which in a few left the potential's cell as it was.", "In our tests the cohesive energies of 22 transition metals missed by 0.4 eV per atom on average, and a compound carries its elements' errors in proportion.", "The states at the Fermi level are averaged over about 0.1 eV.", "A label such as Pd1 counts that element's sites, in the structure's order.", "The formation energy is relative to hcp Sc (ferromagnetic in r²SCAN, unlike the real metal; the moments lower that metal by about 40 meV per Sc atom), hcp Hf and fcc Pd (ferromagnetic in r²SCAN, unlike the real metal; the moments lower that metal by about 10 meV per Pd atom).", "Our list of phases has no other structure of this formula, so none was compared."], "structure": {"cell": {"a": 3.974, "c": 7.963}, "sites": [["Sc", "1a", 0, 0, 0], ["Hf", "1b", 0, 0, 0.5], ["Pd", "1c", 0.5, 0.5, 0], ["Pd", "1d", 0.5, 0.5, 0.5], ["Pd", "4i", 0, 0.5, 0.2523]], "relaxed_in": "r²SCAN", "before_relaxation": {"source": "a calculated one from the Alexandria database", "space_group": "P4/mmm", "cell": {"a": 4.008, "c": 8.016}, "sites": [["Sc", "1a", 0, 0, 0], ["Hf", "1b", 0, 0, 0.5], ["Pd", "1c", 0.5, 0.5, 0], ["Pd", "1d", 0.5, 0.5, 0.5], ["Pd", "4i", 0, 0.5, 0.2525]]}}, "values": {"formation_energy_eV_per_atom": -0.896, "energy_above_hull_meV_per_atom": 0, "cohesive_energy_eV_per_atom": 5.27, "band_gap_eV": 0.0, "states_at_fermi_level_per_eV_per_atom": 0.24, "unenhanced_sommerfeld_coefficient_mJ_per_K2_per_mol_of_atoms": 0.56, "density_g_per_cm3": 11.38, "volume_Å3_per_atom": 15.72, "magnetic_order": "none", "formation_energy_with_spin_orbit_eV_per_atom": -0.893, "band_gap_with_spin_orbit_eV": 0.0, "states_at_fermi_level_with_spin_orbit_per_eV_per_atom": 0.25, "dimensions_of_bonding": 3, "is_polar": false, "nearest_neighbours_Å": {"Hf–Pd": 2.8, "Pd–Pd": 2.8, "Sc–Pd": 2.81}, "neighbours": {"Sc": "12 Pd (4 at 2.81 and 8 at 2.83 Å) [cuboctahedron]", "Hf": "12 Pd (8 at 2.80 and 4 at 2.81 Å) [cuboctahedron]", "Pd1": "4 Sc at 2.81 Å and 8 Pd at 2.83 Å [cuboctahedron]", "Pd2": "8 Pd at 2.80 Å and 4 Hf at 2.81 Å [cuboctahedron]", "Pd3": "2 Hf at 2.80 Å, 8 Pd (2 at 2.80, 4 at 2.81 and 2 at 2.83 Å) and 2 Sc at 2.83 Å [cuboctahedron]"}, "shortest_distances_of_other_pairs_Å": {"Sc–Sc": 3.97, "Hf–Hf": 3.97, "Sc–Hf": 3.98}, "lowest_mixture_of_other_formulas": [{"formula": "Sc2HfPd9", "space_group": "P4/mmm", "share_of_atoms": 0.5, "formation_energy_eV_per_atom": -0.886, "structure_is_from": "Alexandria"}, {"formula": "ScHf2Pd9", "space_group": "P4/mmm", "share_of_atoms": 0.5, "formation_energy_eV_per_atom": -0.899, "structure_is_from": "Alexandria"}], "energy_above_that_mixture_meV_per_atom": -3}, "notes_on_the_results": {"notes": ["The relaxed crystal is itself among the listed phases, one from Alexandria.", "No lower state came from starting with parallel spins."]}, "run_times": {"relaxation_and_ground_state": ["The learned potential PET-MAD, first guess at the structure, which DFT may not use (8 atoms): 15 s on 4 vCPUs (AMD EPYC).", "r²SCAN single point, 5 runs (8 atoms): from 5 s (294 k-points, light settings) to 13 s (810 k-points) on 4 vCPUs (AMD EPYC), summing to 45 s.", "r²SCAN relaxation (8 atoms, 294 k-points, 4 steps): 11 s on 4 vCPUs (AMD EPYC).", "r²SCAN relaxation (8 atoms, 810 k-points, 4 steps): 10 s on 16 vCPUs (AMD EPYC).", "r²SCAN single point with band energies (8 atoms, 384 k-points, bands at 178 k-points): 15 s on 4 vCPUs (AMD EPYC).", "r²SCAN single point with density of states (8 atoms, 144 k-points, 1,152-point k-mesh for the density of states): 13 s on 4 vCPUs (AMD EPYC).", "r²SCAN+SOC single point with density of states (8 atoms, 144 k-points, 1,152-point k-mesh for the density of states): 17 s on 16 vCPUs (Intel Xeon).", "Together these used 14 vCPU-minutes."]}}